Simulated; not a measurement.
{"formula": "Ba2MgP2", "space_group": "Cmc2_1", "property": "refractive index and optical absorption", "method": {"name": "r²SCAN+rVV10 by independent particles, moved to HSE06's gap, without excitons, local fields, phonons or spin–orbit coupling", "program": "dft", "known_error": "In our tests on 54 crystals with direct gaps over 1.2 eV, it missed the refractive index measured below the gap by 3% on average, while Abbe numbers were about a quarter too high, and absorption near the edge was often only half the measured."}, "notes": ["The onsets share the error of HSE06's gap. In our tests on 150 semiconductors to which it gave 1 to 4 eV, HSE06 missed the measured gap by 0.3 eV on average, and was up to about 1 eV too narrow in ionic ones.", "Coordinates of k are in the reciprocal axes of the conventional cell.", "The remaining notes are on the crystal's structure and ground state.", "The gap in r²SCAN+rVV10 is typically 20 to 30% too narrow, by our tests."], "caution": "Some of these results are doubtful; see the notes after them.", "structure": {"cell": {"a": 4.468, "b": 16.898, "c": 8.002}, "sites": [["Ba", "4a", 0, 0.0445, 0], ["Ba", "4a", 0, 0.2033, 0.3273], ["Mg", "4a", 0, 0.4074, 0.1397], ["P", "4a", 0, 0.1674, 0.7097], ["P", "4a", 0, 0.4458, 0.8061]], "relaxed_in": "r²SCAN+rVV10", "starting_structure": "a calculated one, made by putting other elements into a structure from the Materials Project or the Crystallography Open Database and relaxing it with the learned potential PET-OMat"}, "values": {"refractive_index_at_long_wavelengths": 2.74, "electronic_permittivity": 7.52, "refractive_index_at_589_nm": 3.3, "refractive_index_at_589_nm_by_polarisation": {"along a": 3.22, "along b": 3.21, "along c": 3.46}, "birefringence_at_long_wavelengths": 0.092, "birefringence_at_589_nm": 0.246, "abbe_number": null, "onset_of_direct_absorption_at_1_per_μm_eV": 1.84, "onset_above_band_gap_eV": 0.27, "onset_of_direct_absorption_at_10_per_μm_eV": 2.46, "direct_absorption_at_589_nm_per_μm": 2.8, "efficiency_of_an_ideal_solar_cell_0.5_μm_thick_by_direct_absorption_percent": 20.3}, "ground_state": {"method": "r²SCAN+rVV10", "program": "dft", "energy_above_hull_meV_per_atom": 0, "magnetic_order": "none"}, "notes_on_the_results": {"notes": ["Every transition is moved up by 0.39 eV, which makes the least direct gap 1.80 eV, as in HSE06. The band gap in HSE06 is 1.56 eV, and without phonons nothing is absorbed between the two.", "The transition across r²SCAN+rVV10's least direct gap, at the zone-boundary point k = (0, 1, 0), is weak: its Kane energy 2|p|²/m is 0.45 eV, as a mean over polarisations (1.4 along a, 0.00 along b and 0.00 along c). The first transition at that point whose mean Kane energy is 1 eV or more lies 0.70 eV higher.", "Some polarisation reaches 1 per μm at 1.80 eV, and at 2.15 eV all of them do, a spread of 0.35 eV. By axis, it is first reached at 1.80 eV along a, 2.15 eV along b and 1.99 eV along c.", "Up to 9 eV, the mean ε₂, smoothed, has a peak of 11 at 4.8 eV.", "Light of 589 nm lies above the direct gap, so the index there is the real part of a complex one, which we haven't tested and which can change fast with the wavelength. The mean index rises by 0.6114 from 656 to 486 nm, for an Abbe number of 3.8, which doesn't count, since the crystal absorbs at or near those wavelengths.", "Sunlight (AM1.5G) offers 26.7 mA/cm² above the band gap of 1.56 eV, of which a film 500 nm thick on a mirror, with no reflection at its front, absorbs 17.6 by direct transitions. With only the radiative loss of a perfect absorber with that gap, a film's efficiency would be 20.3%."]}, "run_times": {"this_property": ["HSE06 single point with band energies (10 atoms, 48 k-points, bands at 2 k-points): 31 s on 16 vCPUs (AMD EPYC).", "r²SCAN+rVV10 single point with independent-particle optics, 2 runs (10 atoms, 60 k-points): 40 s (1 k-point for the optics, 37 empty bands) and 5.9 min (74 empty bands) on 4 vCPUs (AMD EPYC).", "Together these used 34 vCPU-minutes."]}}